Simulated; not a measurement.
{"formula": "GdAmV2O8", "space_group": "I-4m2", "property": "Mössbauer parameters", "of": {"nucleus": "155Gd"}, "method": {"name": "r²SCAN", "program": "dft", "known_error": "In our tests its isomer shifts missed 17 measured ones by 0.02 mm/s on average, of a range of 0.7."}, "notes": ["The parameters are for atoms at rest. Velocities are for the γ ray of 86.5 keV. The coupling is eQVzz, for the ground level's tabulated quadrupole moment Q of +1270 mb (Stone, IAEA, INDC(NDS)-0833, 2021).", "The isomer shift is against a source in SmPd₃, from the density at the nucleus by a straight line that is fitted to the measured shifts of 17 sites. Thirteen of those sites are in closely related silicides, and none is in an oxide. In our tests on three metals, Vzz was 0.4 to 1.6 times the measured one.", "Spin–orbit coupling is left out, which can move the gradients at and beside Gd and Am. In our tests it moved some heavy elements' by next to nothing, and Bi's in Bi₂Se₃ by over half.", "The gradients are those of the magnetic state, whose order, uneven filling of the orbitals or slight distortion can give a site a gradient or an asymmetry that the structure's symmetry forbids.", "The remaining notes are on the crystal's structure and ground state.", "Nearly all the compounds of Am from which the hull is built are copies of like elements' compounds, so a missing competing phase is likelier than usual.", "A partly filled 5f shell has several states in r²SCAN, and a calculation can end in one that is up to 0.1 eV per atom above the lowest, with another gap and another ranking of the magnetic orders. In our tests against measurement, r²SCAN bound trivalent americium too weakly, by about 0.8 eV for each Am atom, and tetravalent by 0.4. So it can make americium divalent where it really isn't.", "The ground state's moments on americium are the spins alone, without the orbital moments that spin–orbit coupling brings. In trivalent americium, the usual kind, the orbital moment cancels the spin, so americium may really have no moment.", "r²SCAN puts the filled 5f levels of americium too high and the empty ones too low, so the real gap may be much wider than r²SCAN's, as it was by 1.5 to 2 eV in our tests of three dioxides.", "The ground state's two gaps alone don't show whether spin–orbit coupling has inverted the bands.", "With spin–orbit coupling a gap in r²SCAN is usually too narrow, unless the bands are inverted, so it needn't be nearer the real one than the gap without.", "r²SCAN can choose the wrong magnetic order, or give one to a crystal that really has none."], "values": {"sites": {"Gd": {"isomer_shift_mm_per_s": 0.61, "quadrupole_coupling_mm_per_s": 1.93, "Vzz_1e21_V_per_m2": 4.38, "asymmetry": 0.03, "Vzz_axis": "along c"}}}, "structure": {"cell": {"a": 7.257, "c": 6.378}, "sites": [["Gd", "2a", 0, 0, 0], ["Am", "2c", 0, 0.5, 0.25], ["V", "2b", 0, 0, 0.5], ["V", "2d", 0, 0.5, 0.75], ["O", "8i", 0.1804, 0, 0.6729], ["O", "8i", 0.3169, 0, 0.0812]], "relaxed_in": "r²SCAN", "starting_structure": "a guess, made by putting other elements into another crystal's structure, with its cell estimated from like compounds, by learned potentials and a fit to DFT's volumes"}, "ground_state": {"method": "r²SCAN", "program": "dft", "energy_above_hull_meV_per_atom": 1, "magnetic_order": "antiferromagnetic"}, "notes_on_the_results": {"notes": ["No hyperfine field is given, since in our tests at Eu and Gd its contact part was 3 to 8 times the whole measured field."]}, "run_times": {"this_property": ["r²SCAN single point with electric field gradients (24 atoms, 108 k-points, spin-polarised): 2.5 min on 16 vCPUs (Intel Xeon)."]}}